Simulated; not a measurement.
{"formula": "Ba2GdNbO6", "space_group": "Fm-3m", "property": "band gap and magnetic moments under pressure", "method": {"name": "r²SCAN, from cells of slightly less and more volume with the shape and atoms relaxed, at 0 K", "program": "dft", "known_error": "In our tests of r²SCAN on nine mostly stiff crystals without moments, the gap's dE/d ln V was on average 1.0 eV from the measured one and its dE/dP 7 meV per GPa, though a soft crystal's error per GPa can be many times that, and those tests say nothing of a magnet's slopes."}, "notes": ["The remaining notes are on the crystal's structure and ground state.", "A measured crystal that otherwise matches it is reported with a distortion to a lower symmetry, which the calculated one lacks.", "In a wide-gap oxide of Ti, V, Nb, Ta, Mo or W, the gap in r²SCAN is typically 0 to 15% below the measured edge of absorption, by our tests.", "r²SCAN can choose the wrong magnetic order, or give one to a crystal that really has none."], "caution": "Some of these results are doubtful; see the notes after them.", "structure": {"cell": {"a": 8.521}, "sites": [["Ba", "8c", 0.25, 0.25, 0.25], ["Gd", "4a", 0, 0, 0], ["Nb", "4b", 0.5, 0.5, 0.5], ["O", "24e", 0.2659, 0, 0]], "relaxed_in": "r²SCAN", "starting_structure": "a calculated one from the Materials Project"}, "values": {"gap_slope_with_pressure_meV_per_GPa": null, "gap_slope_with_log_volume_eV": null, "least_direct_gap_slope_with_log_volume_eV": null, "log_moment_slope_with_log_volume": 0.03, "hydrostatic_bulk_modulus_GPa": 145}, "ground_state": {"method": "r²SCAN", "program": "dft", "energy_above_hull_meV_per_atom": 5, "band_gap_eV": 3.34, "magnetic_order": "ferromagnetic", "kind_of_order_is_decided_in_this_method": false}, "notes_on_the_results": {"notes": ["With 2% less and more volume (steps of 0.02 in ln V), and the shape and atoms relaxed, in the same magnetic order, the pressure changes by +3.03 and −2.77 GPa, which is a bulk modulus of 145 GPa.", "The r²SCAN gap changes by −37 meV when squeezed and by +28 meV when stretched. Those make no single slope. The squeezed side alone gives a dE/d ln V of 1.85 eV and the stretched side 1.41, and neither counts as a result.", "The least direct gap changes by −37 meV when squeezed and by +28 meV when stretched. Those make no single slope. The squeezed side alone gives a dE/d ln V of 1.85 eV and the stretched side 1.41, and neither counts as a result.", "The integral of the spin density's size, which is 0.71 μB per atom, changes by −0.05% when squeezed and by +0.05% when stretched, so d ln m/d ln V is 0.03. The net moment doesn't change.", "The remaining notes are on the crystal's structure and ground state.", "The crystal lies 5 meV per atom above another structure of this formula, a measured one (COD 1528500) in space group I4/m.", "The magnetic order is undecided, since the lowest states are too close to rank with confidence.", "The gap depends on the order: in r²SCAN and on the same k-points, another state, with opposed spins and no net moment, has a gap that is 0.23 eV wider."]}, "run_times": {"this_property": ["r²SCAN relaxation in a fixed cell, 3 runs (10 atoms, 6×6×6 k-mesh, spin-polarised): from 5 s (2 steps) to 11 s (3 steps) on 16 vCPUs, summing to 25 s.", "r²SCAN single point with band energies, 3 runs (10 atoms, 6×6×6 k-mesh, spin-polarised): from 14 s (bands at 22 k-points) to 17 s (bands at 23 k-points) on 4 vCPUs (AMD EPYC), summing to 47 s.", "Together these used 9.8 vCPU-minutes."]}}